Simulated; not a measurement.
{"formula": "Al0.117Ga0.883N", "space_group": "P6_3mc", "property": "random alloy", "of": {"alloy": "Al1-xGaxN", "x": 0.883}, "method": {"name": "r²SCAN on a special quasirandom cell of 120 atoms, at 0 K and without the entropy of mixing; the gap is HSE06's without spin–orbit coupling, self-consistent on one k-point, plus what a dense mesh adds in the end members, and with degenerate band edges averaged", "program": "The DFT code, and icet 4.0 for the arrangement", "known_error": "In our tests on 14 alloys of tetrahedral semiconductors, the gap (with spin–orbit coupling, where that was calculated) was on average 0.2 eV narrower than the measured one (mostly at low temperature); two nitrides' bowing was on average 0.4 eV too small; and six alloys' interaction parameters lay on average 0.03 eV from those fitted to phase diagrams, usually above."}, "notes": ["The distances are means over each shared site's 4 nearest atoms.", "The formation energy is relative to α-Ga, fcc Al and N₂ molecules.", "Our list of phases has no other structure of this formula, so none was compared."], "structure": {"cell": {"a": 3.173, "c": 5.163}, "sites": [[{"Al": 0.117, "Ga": 0.883}, "2b", "1/3", "2/3", 0], ["N", "2b", "1/3", "2/3", 0.3771]], "relaxed_in": "r²SCAN", "starting_structure": "one between the relaxed AlN and GaN, both begun in the structure of AlN, which is a measured one from the Crystallography Open Database"}, "values": {"band_gap_eV": 3.46, "band_gap_with_spin_orbit_eV": 3.46, "gap_type": "direct", "valence_top_at": "Γ", "conduction_bottom_at": "Γ", "bowing_at_this_x_eV": 0.19, "end_members_gaps_in_this_structure_eV": {"AlN": 5.6, "GaN": 3.2}, "mixing_energy_meV_per_atom": 1.6, "interaction_parameter_eV_per_shared_site": 0.031, "formation_energy_eV_per_atom": -0.766, "density_g_per_cm3": 5.81, "volume_Å3_per_atom": 11.26, "volume_above_vegards_law_percent": 0.0, "mean_nearest_neighbour_distances_Å": {"Al–N": 1.9, "Ga–N": 1.95}}, "ground_state": {"method": "r²SCAN", "program": "dft", "energy_above_hull_meV_per_atom": 2}, "notes_on_the_results": {"notes": ["The structure is the supercell's average, in AlN's symmetry, and the atoms lie up to 0.06 Å from its sites. A learned potential took the relaxation's first steps, and DFT finished it."]}, "run_times": {"this_property": ["r²SCAN single point, 6 runs (4 atoms): from 3 s (240 k-points) to 11 s (320 k-points, spin-polarised) on 4 vCPUs, summing to 37 s.", "r²SCAN relaxation, 2 runs (4 atoms): 9 s (245 k-points, 3 steps) and 13 s (320 k-points, 4 steps) on 4 vCPUs (Intel Xeon).", "r²SCAN relaxation (120 atoms, 2×2×2 k-mesh, 4 steps): 3.6 min on 16 vCPUs (AMD EPYC).", "r²SCAN single point with band energies, 6 runs (4 atoms): from 1 s (30 k-points, bands at 1 k-point) to 8 s (320 k-points, bands at 129 k-points) on 4 vCPUs, summing to 21 s.", "r²SCAN single point with band energies (120 atoms, 1 k-point, bands at 1 k-point): 37 s on 16 vCPUs (AMD EPYC).", "The learned potential PET-MAD, relaxations of the shaken end members, with the choice of their supercell (120 atoms): 29 s on 4 vCPUs (Intel Xeon).", "HSE06 single point with band energies, 4 runs (4 atoms, bands at 1 k-point): from 4 s (30 k-points) to 8 s (245 k-points) on 16 vCPUs (AMD EPYC), summing to 26 s.", "icet and the learned potential PET-MAD, search for a special quasirandom structure, and its relaxation to start DFT from (120 atoms): 23 s on 4 vCPUs (AMD EPYC).", "r²SCAN+SOC single point with band energies, 2 runs (4 atoms, 30 k-points, bands at 1 k-point): 3 to 9 s each on 4 vCPUs.", "HSE06 single point with unfolded bands (120 atoms, 1 k-point, bands at 1 k-point): 14 min on 16 vCPUs (Intel Xeon).", "Together these used 5.1 vCPU-hours.", "Its runs, timed or not, include those on its pure end members."]}}